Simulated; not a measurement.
{"formula": "B2SeS2", "space_group": "I4_1md", "property": "surface energy and band edges", "of": {"face": "(1 1 0)", "termination": "BS, with Se at 0.98 Å beneath it as cut"}, "method": {"name": "r²SCAN on a slab, with HSE06 for the band edges that are marked so", "program": "dft", "known_error": "In our tests on ten faces, ionisation energies were on average 0.4 eV off in HSE06 and 0.8 in r²SCAN, and up to 1.1 and 1.7 too low (MgO), and seven faces' affinities 0.3 and 0.4 eV off on average, and up to 0.9 and 1.2; the surface energy is untested."}, "notes": ["The cut parts a slightly buckled plane of atoms, and a face that ends in the whole plane can have very different values.", "The cut breaks 5.3 B–S (1.92 Å) and 5.3 B–Se (2.03 Å) bonds per nm², for the two new faces together.", "The slab is bare and stoichiometric. A learned potential (PET-OMat) chose its cut and starting positions, from which r²SCAN relaxed it, with its middle held. A reconstruction may have been missed.", "The remaining notes are on the crystal's structure and ground state.", "The gap in r²SCAN is typically 20 to 30% too narrow, by our tests."], "caution": "Some of these results are doubtful; see the notes after them.", "values": {"surface_energy_J_per_m2": 0.35, "ionisation_energy_eV": 5.66, "electron_affinity_eV": 3.26, "ionisation_energy_hse06_eV": 6.02, "electron_affinity_hse06_eV": 3.02, "gap_at_face_eV": 2.39, "tensile_surface_stress_averaged_over_directions_N_per_m": -0.9, "outer_atoms_move_out_from_slab_middle_A": {"B": -0.5, "S": 0.02}}, "structure": {"cell": {"a": 6.008, "c": 8.811}, "sites": [["B", "8b", 0, 0.2235, 0], ["Se", "4a", 0, 0, 0.6168], ["S", "8b", 0, 0.2641, 0.2163]], "relaxed_in": "r²SCAN", "starting_structure": "a calculated one from the Alexandria database", "slab": {"atoms": 50, "thickness_A": 21.2, "surface_cell": {"a": 6.12, "b": 6.12, "gamma": 92.1}}}, "ground_state": {"method": "r²SCAN", "program": "dft", "energy_above_hull_meV_per_atom": 59, "magnetic_order": "none"}, "notes_on_the_results": {"notes": ["Relaxing forms new B–Se bonds of 1.93 Å in place of severed ones.", "It moves B atoms by up to 1.9 Å, so the values are of a face that has rearranged, and may no longer end as it was cut."]}, "run_times": {"this_property": ["The learned potential PET-OMat, first guess at the structure, which DFT may not use (10 atoms): 12 s on 4 vCPUs (Intel Xeon).", "The learned potential PET-OMat, screening and relaxations of candidate slabs, 3 runs (at most 128 atoms): from 93 s (1 face) to 6.5 min (12 faces) on 16 vCPUs, summing to 11 min.", "r²SCAN relaxation in a fixed cell, 7 runs (cell with vacuum): from 16 s (30 atoms, 9 k-points, 5 steps) to 6.5 min (180 atoms, 6 k-points, 8 steps) on 16 vCPUs, summing to 15 min.", "r²SCAN single point, 7 runs: from 5 s (10 atoms, 96 k-points) to 24 s (40 atoms, 12 k-points, cell with vacuum) on 4 vCPUs (AMD EPYC), summing to 85 s.", "r²SCAN single point, 13 runs: from 9 s (20 atoms, 52 k-points) to 7.5 min (180 atoms, 24 k-points, cell with vacuum) on 16 vCPUs, summing to 25 min.", "r²SCAN single point with band energies, 3 runs (cell with vacuum): from 36 s (50 atoms, 16 k-points, bands at 20 k-points) to 11 min (180 atoms, 24 k-points, bands at 14 k-points) on 16 vCPUs (AMD EPYC), summing to 12 min.", "r²SCAN single point with band energies (10 atoms, 75 k-points, bands at 1 k-point): 4 s on 4 vCPUs (AMD EPYC).", "HSE06 single point with band energies (10 atoms, 75 k-points, bands at 2 k-points): 22 s on 16 vCPUs (AMD EPYC).", "HSE06 single point, 3 runs (4 k-points, cell with vacuum): from 23 s (30 atoms) to 10 min (120 atoms) on 16 vCPUs (AMD EPYC), summing to 11 min.", "Together these used 20 vCPU-hours.", "These runs were for 4 cuts of its faces together."]}}